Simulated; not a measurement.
{"formula": "Na3Mn2PuO6", "space_group": "C2/m", "property": "magnetic ground state among collinear orders", "method": {"name": "r²SCAN+U (U = 1.7 eV on Mn)", "program": "dft", "known_error": "On oxides and halides with a U in our tests, it told rightly whether a magnet has a net moment or is an antiferromagnet in 158 of 184, missed measured ordered moments by 0.3 μB on average, and gave an order to 10 of 11 that really have none."}, "notes": ["The moments are spins alone, and a site's is that within a sphere whose radius is about 0.4 of its atom's shortest bond.", "A label such as O1 counts that element's sites, in the structure's order.", "The values with spin–orbit coupling rest on a further run, with no atom moved and the spins started along c. All the others leave it out. A small change in an actinide's spin doesn't show that the coupling matters little.", "A partly filled 5f shell has several states in r²SCAN, and a calculation can end in one that is up to 0.1 eV per atom above the lowest, with another gap and another ranking of the magnetic orders.", "The moments on plutonium are the spins alone, without the orbital moment, which opposes the spin and is usually as large or larger. The real moments on plutonium, and their order, may be quite different, or they may vanish.", "r²SCAN puts the filled 5f levels of plutonium too high and the empty ones too low, so the real gap may be much wider than r²SCAN's, as it was by 1.5 to 2 eV in our tests of three dioxides."], "caution": "Some of these results are doubtful; see the notes after them.", "structure": {"cell": {"a": 5.585, "b": 9.678, "c": 5.757, "beta": 108.6}, "sites": [["Na", "2a", 0, 0, 0], ["Na", "4g", 0, 0.3248, 0], ["Mn", "4h", 0, 0.1662, 0.5], ["Pu", "2d", 0, 0.5, 0.5], ["O", "4i", 0.249, 0, 0.7155], ["O", "8j", 0.234, 0.338, 0.7156]], "relaxed_in": "r²SCAN+U (U = 1.7 eV on Mn)", "starting_structure": "a calculated one from the Alexandria database"}, "values": {"magnetic_order": "antiferromagnetic", "kind_of_order_is_decided_in_this_method": true, "net_moment_μB_per_formula_unit": 0.0, "site_moments_μB": {"Mn": [4.24, -4.24], "Pu": [2.79, -2.79], "O1": [0.04, -0.04], "O2": [0.09, -0.09, 0.03, -0.03]}, "with_spin_orbit": {"sizes_of_spin_moments_μB": {"Mn": 4.24, "Pu": 2.57}}, "without_it_on_the_same_k_points": {"sizes_of_spin_moments_μB": {"Mn": 4.24, "Pu": 2.79}}, "list_of_orders": [{"order": "the ground state's order (spins opposed in half of the Mn–Mn pairs at 3.22 Å, 2/3 of the Mn–Pu pairs at 3.23 Å, all of the Mn–Mn pairs at 3.24 Å and all of the Pu–Pu pairs at 5.75 Å)", "energy_meV_per_magnetic_atom": -14.0}, {"order": "spins opposed in half of the Mn–Mn pairs at 3.22 Å, 2/3 of the Mn–Pu pairs at 3.23 Å, all of the Mn–Mn pairs at 3.24 Å and none of the Pu–Pu pairs at 5.75 Å", "energy_meV_per_magnetic_atom": -13.7}, {"order": "spins opposed in all of the Mn–Mn pairs at 3.22 Å, 2/3 of the Mn–Pu pairs at 3.23 Å, none of the Mn–Mn pairs at 3.24 Å and all of the Pu–Pu pairs at 5.75 Å", "energy_meV_per_magnetic_atom": -13.5}, {"order": "Mn opposed to Pu (spins opposed in none of the Mn–Mn pairs at 3.22 Å, all of the Mn–Pu pairs at 3.23 Å, none of the Mn–Mn pairs at 3.24 Å and none of the Pu–Pu pairs at 5.75 Å)", "energy_meV_per_magnetic_atom": -11.4}, {"order": "parallel spins", "energy_meV_per_magnetic_atom": 0}]}, "ground_state": {"method": "r²SCAN+U", "program": "dft", "energy_above_hull_meV_per_atom": 29}, "notes_on_the_results": {"notes": ["By their coarse meshes of k-points, the list's energies can be several meV off.", "Spins are opposed in 2/3 of the Mn–Mn pairs at 3.23 Å and in 2/3 of the Mn–Pu pairs at 3.23 Å. The spins form alternating (1 1 −1) layers, 1.4 Å apart.", "This is the lowest state found from 16 collinear starts. The list's distances and energies, per Mn or Pu atom, are from rougher runs with fewer k-points, on the structure relaxed from parallel spins. With the two compared states relaxed and with the full k-points, this state lies 15.7 meV per Mn or Pu atom below parallel spins. The list leaves out further states, from −13.5 up."]}}